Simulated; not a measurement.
{"formula": "Zn2GeAs3", "space_group": "Cc", "property": "surface energy and work function", "of": {"face": "(0 0 1)", "terminations": ["Zn2Ge, with 3 As at 0.78 Å beneath it as cut", "3 As, with Zn2Ge at 0.78 Å beneath it as cut"]}, "method": {"name": "r²SCAN on a slab", "program": "dft", "known_error": "In our r²SCAN tests, work functions were 0.2 eV too low on average and up to 0.7 (37 faces of 16 crystals), and five elements' mean surface energies within 21% of measurement; compounds' are untested."}, "notes": ["The surface stress is rough: in our test on one face of a metal, it went from 0.8 to 1.9 N/m with the mesh and the thickness.", "The cut breaks 4.8 Zn–As (2.43 to 2.44 Å) and 2.4 Ge–As (2.46 Å) bonds per nm², for the two new faces together.", "The slab's two sides differ, so its energy and stress are their means, and any pair of numbers is in the order of the terminations.", "The slab is bare and stoichiometric. A learned potential (PET-OMat) chose its cut and starting positions, from which r²SCAN relaxed it, with its middle held. A reconstruction may have been missed, and no other thickness was tried."], "caution": "Some of these results are doubtful; see the notes after them.", "values": {"mean_surface_energy_J_per_m2": 0.42, "work_function_eV": [3.85, 4.88], "mean_tensile_surface_stress_averaged_over_directions_N_per_m": -0.2, "outer_atoms_move_out_from_slab_middle_A": [{"Zn": -0.36, "Ge": -0.12}, {"As": {"least": -0.88, "greatest": 0.81}}]}, "structure": {"cell": {"a": 6.929, "b": 12.002, "c": 6.826, "beta": 109.23}, "sites": [["Zn", "4a", 0, 0.0828, 0], ["Zn", "4a", 0.0071, 0.2507, 0.5], ["Ge", "4a", 0.0109, 0.4163, 0.0059], ["As", "4a", 0.3761, 0.083, 0.125], ["As", "4a", 0.3795, 0.2491, 0.6216], ["As", "4a", 0.3806, 0.4151, 0.1223]], "relaxed_in": "r²SCAN", "starting_structure": "a calculated one from the Alexandria database", "slab": {"atoms": 24, "thickness_A": 12.9, "surface_cell": {"a": 6.93, "b": 6.93, "gamma": 60.0}}}, "ground_state": {"method": "r²SCAN", "program": "dft", "energy_above_hull_meV_per_atom": 60, "magnetic_order": "none"}, "notes_on_the_results": {"notes": ["Relaxing forms new As–As bonds of 2.45 Å.", "It moves As atoms by up to 2.0 Å, so the values are of a face that has rearranged, and may no longer end as it was cut.", "Another cut of this face gives 0.73 J/m², as the mean of its two sides."]}, "run_times": {"this_property": ["The learned potential PET-OMat, first guess at the structure, which DFT may not use (12 atoms): 11 s on 4 vCPUs (AMD EPYC).", "The learned potential PET-OMat, screening and relaxations of candidate slabs, 3 runs (at most 112 atoms): from 41 s (1 face) to 5.5 min (15 faces) on 16 vCPUs (AMD EPYC), summing to 7.3 min.", "r²SCAN relaxation in a fixed cell, 6 runs (cell with vacuum): from 91 s (24 atoms, 36 k-points, 6 steps) to 7.1 min (48 atoms, 20 k-points, 8 steps) on 16 vCPUs, summing to 28 min.", "r²SCAN single point, 10 runs: from 73 s (24 atoms, 64 k-points, cell with vacuum) to 5.0 min (24 atoms, 440 k-points) on 16 vCPUs (Intel Xeon), summing to 24 min.", "Together these used 16 vCPU-hours.", "These runs were for 6 cuts of its faces together."]}}